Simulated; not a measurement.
{"step": "Ti(N(CH3)2)2Cl2* → Ti(N(CH3)2)Cl2* + N(CH3)2*", "covered_by": "Ti*, 26 in the cell, or 19.0 a nm²", "face": "γ-TiAl(110)", "about": "Part of a network of reactions for the thermal atomic layer deposition of TiAl on itself. The slab was cut from the crystal at rev-vdW-DF2's lattice (a = 2.808, c = 4.064 Å), and is 8.4 Å thick, with its lowest 57% of atoms held and Al outermost. Its indices are those of the usual four-atom cell, whose a is √2 times that one. In rev-vdW-DF2 it had the lowest surface energy, by only 1 to 3%, of 8 endings of 5 low-index faces that aren't polar, each in its smallest cell, at chemical potentials midway between those of the film's equilibria with its two neighbouring solids. In rev-vdW-DF2's tests of this slab with Cl, CO and an adatom, a finer k-mesh than the energies' moved an energy of adsorption by up to 0.02 eV (1.3%), a wider cell (where the site was the same) by 0.02 eV (1.4%), and more held layers by 0.09 eV (6.0%), where the percentages are of those energies' mean size. The film is taken to be this form of the crystal, though it may grow in another, or be amorphous. The clean slab has no moment in rev-vdW-DF2, but r²SCAN+rVV10 has a magnetic state that is 5 meV an atom lower, which isn't used.", "method": "Plane-wave PAW DFT in our DFT code. rev-vdW-DF2 made the structures and vibrations, from starts that learned potentials proposed, and r²SCAN+rVV10, optB88-vdW and RPBE are single points on those structures. optB88-vdW is close kin to rev-vdW-DF2, so their agreement shows little. RPBE has no dispersion, so it binds large fragments too weakly, to the slab and to each other. A star marks what is adsorbed. Energies are electronic, with no zero-point energy unless they say so. PET-MAD ran with D3 dispersion. The slab is Al48Ti36, with its lowest 48 atoms held, in a cell of 1.37 nm² by 27.5 Å, with a dipole correction. Its k-mesh is 2×2 shifted for structures and 3×3 for energies, which are extrapolated from a Gaussian smearing of 0.2 eV. Each energy had a search for lower electronic states. rev-vdW-DF2's also tested for a magnet, and the other methods have spin only where it found one. In a bond or a structure the slab's atoms are marked (s) and the layer's (l), and z is from the slab's highest atom under the layer alone. Atoms count as bonded within 1.22 times the sum of their covalent radii plus 0.1 Å, and hollows of different stacking aren't told apart. Wavenumbers are with the slab held still, so by the reduced mass the stretch of a bond to one of its atoms is too low, by up to about half where that atom is much the lighter. The layer is held still too, so the stretch of a heavy atom's bond to one of its light atoms can be several times too low. The layer serves as the surface. Its atoms stay near their places in the lowest arrangement found in which all touch the slab, and none of the slab's moves by over about 1.8 Å. Each energy is taken against that layer alone. Whatever the equation names is added to the whole layer. Whether such a layer would form, or last at a process's temperature, isn't tested here. Each reactant and product is at its lowest found, in a cell of its own with the whole layer.", "the_layer_alone_in_rev-vdW-DF2": {"copies_by_their_bonds": {"Ti to 4 Al and 1 Ti": 12, "Ti to 1 Al": 10, "Ti to 2 Al": 4}, "contacts_of_bonding_length_between_copies": {"Ti–Ti": 82}}, "search": "The learned potential PET-MAD began 18 scans and 40 guesses with the bonds half made, and refined the lowest. DFT tried 3 of its lowest paths, and a lower one may exist. Moves between sites are taken to be faster than the step.", "known_errors": ["Against 15 barriers of small molecules on Ru, Rh, Ir and NiAl, derived from measurements (three are those of functionals that match molecular beams, one of them RPBE), the mean absolute error was 0.41 eV (46% of the mean size) in rev-vdW-DF2, 0.50 (55%) in r²SCAN+rVV10, 0.35 (39%) in optB88-vdW and 0.16 (18%) in RPBE. On average rev-vdW-DF2 put the 7 from the gas 0.56 eV (77%) too low, the 5 splittings on the surface 0.29 eV (31%) too low and the 3 recombinations 0.28 eV (22%) too high. In rev-vdW-DF2, 29 differences between them of over 0.2 eV (0.87 on average) were 58% off, and 86% had the right sign. So rev-vdW-DF2 missed our pass mark (0.2 eV and 25%, with differences under 50% off and 85% right in sign). RPBE met it. Trends between faces are barely tested. No measured case had a halogen, a precursor or a large ligand, or was on Mo or a silicide.", "In all 26 whole reactions that were checked against tabulated enthalpies (of metal halides, carbonyls and RuO₄), all four methods put the way from the gaseous precursor to the film too far uphill, by a mean 1.6 to 1.9 eV a molecule (47% to 57% of the mean size). Their spread doesn't show this error, and how it's shared among the steps is unknown.", "That check is of clean faces. Among spectators only two values were checked, water's binding among O on Ru and CO's barrier to burning among O on Rh (with 0.44 of a layer, against the measured 0.5), and the mean absolute error was 0.18 eV (20% of the mean size) in rev-vdW-DF2, 0.33 (37%) in r²SCAN+rVV10, 0.18 (21%) in optB88-vdW and 0.27 (30%) in RPBE. These are too few for a pass.", "A lower arrangement may exist. A fragment that is no step's reactant has seldom had such a start.", "Of 161 random states and tops on covered faces, a search twice as long from another seed found one lower by over 0.1 eV for 29 (18%), by 1.12 eV at most, and only a higher one for 25. It found one for 1 of the 2 that had none.", "In 14 random cases with no spin in the narrower cells, VASP's r²SCAN+rVV10 gave the saddles' heights over their two ends within 0.008 eV of this program's on average (1.0% of their mean size), and 0.04 eV at worst."], "outcome": "In DFT a rough band between a minimum of the reactants and one of the products showed no saddle above both, so the top is the highest minimum on it.", "top_above_the_reactants_eV": {"covered": {"rev-vdW-DF2": 0.0, "r²SCAN+rVV10": 0.0, "optB88-vdW": 0.0, "RPBE": 0.0, "range": "0.00 eV, of values near zero (0.00 eV without RPBE)"}, "clean": {"rev-vdW-DF2": 0.67, "r²SCAN+rVV10": 0.75, "optB88-vdW": 0.68, "RPBE": 0.57}}, "top_above_the_free_molecule_eV": {"covered": {"r²SCAN+rVV10": -7.04, "optB88-vdW": -6.32, "RPBE": -3.75, "signs": "agree"}, "clean": {"rev-vdW-DF2": -1.66, "r²SCAN+rVV10": -1.75, "optB88-vdW": -1.73, "RPBE": 0.13}}, "rise_of_the_top_from_the_clean_face_eV": {"r²SCAN+rVV10": -5.29, "optB88-vdW": -4.59, "RPBE": -3.89, "signs": "agree"}, "rates": {"about": "By transition-state theory, at kT/h over the highest in free energy of the top and the two sides, with no tunnelling, diffusion or count of equivalent paths. Where two fragments meet, a constant is per site, and is to be multiplied by both coverages. The adsorbate's atoms vibrate harmonically on a rigid slab, with imaginary modes and those under 50 cm⁻¹ raised to that, which understates the entropy of what is loosely bound. They leave out the layer's own vibrations and the entropy of its arrangements. The products apart have no energy here, so no rise to them is counted.", "°C": [200, 300, 400], "forward": "In every method its free energy only falls, so it's at the theory's ceiling of kT/h, about 1e13 per s."}, "in_rev-vdW-DF2": {"apart": {"Ti(N(CH3)2)2Cl2*": "Ti to 6 Ti; C to 1 Ti (×4); H to 1 Ti (×4); N to 2 Ti (×2); Cl to 1 Ti (×2)"}, "along_the_path": {"before": {"eV_against_the_top_on_the_structures_mesh": 0.0, "parting_Ti1–N6_Å": 2.41, "bonded": "Ti to 6 Ti; C to 1 Ti (×4); H to 1 Ti (×4); N to 2 Ti (×2); Cl to 1 Ti (×2)"}, "top": {"eV_against_the_top_on_the_structures_mesh": 0.0, "parting_Ti1–N6_Å": 2.41, "bonded": "Ti to 6 Ti; C to 1 Ti (×4); H to 1 Ti (×4); N to 2 Ti (×2); Cl to 1 Ti (×2)"}, "after": {"eV_against_the_top_on_the_structures_mesh": -0.15, "parting_Ti1–N6_Å": 3.51, "bonded": "Ti to 7 Ti; C to 1 Ti (×4); N to 2 Ti (×2); H to 1 Ti; Cl to 2 Ti (×2)"}}, "at_the_top": {"bonds_to_the_slab_Å": {"Ti1–Ti(l)": [2.71, 2.72, 2.93, 2.93, 3.39, 3.4], "C2–Ti(l)": [2.42], "H4–Ti(l)": [2.1], "N6–Ti(l)": [2.16, 2.27], "C7–Ti(l)": [2.56], "H10–Ti(l)": [2.15], "C11–Ti(l)": [2.43], "H12–Ti(l)": [2.1], "N15–Ti(l)": [2.15, 2.27], "C16–Ti(l)": [2.56], "H18–Ti(l)": [2.14], "Cl20–Ti(l)": [2.44], "Cl21–Ti(l)": [2.44]}, "own_bonds_Å": {"Ti1–N6": 2.41, "C2–N6": 1.47, "N6–C7": 1.47, "Ti1–N15": 2.42, "C11–N15": 1.47, "N15–C16": 1.47, "Ti1–Cl20": 2.59, "Ti1–Cl21": 2.59}, "bader_charge_e": "not given, as its basins were doubtful", "work_function_eV": {"the_layer_alone": 3.67, "with_it": 3.16}, "moment_of_the_cell_μB": 0.6, "wavenumbers_cm-1": "50 59 87 98 126 129 147 150 165 177 193 203 213 219 224 230 232 263 269 310 312 333 333 374 377 501 503 863 865 1024 1024 1073 1073 1080 1082 1096 1096 1185 1186 1356 1357 1368 1369 1391 1392 1418 1419 1501 1502 1518 1519 2609 2610 2648 2650 2874 2878 2896 2898 2948 2950 2951 2953", "structure_Å": "Ti1 0.00 0.00 3.29; C2 -1.65 -2.59 4.48; H3 -1.07 -2.53 5.42; H4 -0.96 -3.20 3.82; H5 -2.58 -3.17 4.68; N6 -1.95 -1.28 3.90; C7 -3.08 -0.72 4.65; H8 -3.88 -1.48 4.79; H9 -2.77 -0.31 5.63; H10 -3.59 0.14 4.12; C11 1.66 2.59 4.49; H12 0.97 3.21 3.83; H13 2.59 3.16 4.69; H14 1.08 2.52 5.43; N15 1.96 1.28 3.90; C16 3.10 0.72 4.65; H17 3.89 1.47 4.78; H18 3.59 -0.14 4.11; H19 2.79 0.31 5.62; Cl20 -1.37 1.86 4.45; Cl21 1.37 -1.87 4.45; Ti(l) -2.52 0.00 2.27; Ti(l) 1.71 -2.73 2.19; Ti(l) 2.51 -0.01 2.27; Ti(l) 0.00 1.36 0.69; Ti(l) -1.71 2.71 2.19; Ti(l) 0.00 -1.36 0.69; Ti(l) -2.00 -2.65 2.08; Ti(l) 1.99 2.65 2.09"}}, "doubts": ["Some of these results are doubtful; see the notes after them."], "notes_on_the_results": {"doubts": ["Ti(N(CH3)2)2Cl2* moves distant atoms of the slab or the layer by up to 0.77 Å, so its energy may include a change of the face itself.", "Ti(N(CH3)2)2Cl2* has a moment, but r²SCAN+rVV10 would make the whole slab a magnet. So that method ran without spin, and its energy includes rev-vdW-DF2's change with spin, of -0.00 eV.", "In rev-vdW-DF2 1 of 2 starts of Ti(N(CH3)2)2Cl2* didn't stay as they were. The lowest of those became Ti(N(CH3)2)2Cl* + Cl*, 0.47 eV below the given state, which may be short-lived.", "On PET-MAD 77 of 112 starts of Ti(N(CH3)2)2Cl2* broke up, so it may split as it lands. Its state is only the lowest that stayed whole.", "The top moves distant atoms of the slab or the layer by up to 0.77 Å, so its energy may include a change of the face itself.", "The top has a moment, but r²SCAN+rVV10 would make the whole slab a magnet. So that method ran without spin, and its energy includes rev-vdW-DF2's change with spin, of -0.01 eV."]}, "run_times": ["a search for a fragment's layers with the learned potential PET-MAD (112 atoms): 2,841 s on 16 vCPUs (AMD EPYC).", "anneals by molecular dynamics, and relaxations with a learned potential, and not DFT (110 atoms): 113 s on one shared H100.", "relaxations with a learned potential, and not DFT (110 atoms): 1 s on one shared H100.", "rev-vdW-DF2 relaxation of a slab in our DFT code, 2 runs (110 atoms): 134 to 293 s each on 16 vCPUs (AMD EPYC).", "rev-vdW-DF2 single point on a slab in our DFT code, with a search for lower electronic states, 4 runs (110 to 131 atoms): 116 to 600 s each on 16 vCPUs (AMD EPYC, Intel Xeon).", "a search for a fragment's poses with the learned potential PET-MAD (131 atoms): 2,684 s on 16 vCPUs (AMD EPYC).", "a search for a step's saddles with the learned potential PET-MAD (131 atoms): 1,562 s on 16 vCPUs (AMD EPYC).", "rev-vdW-DF2 search for a saddle and its ends in our DFT code, with the learned potential PET-MAD choosing the steps (131 atoms): 7,752 s on 16 vCPUs (Intel Xeon).", "r²SCAN+rVV10 single point on a slab in our DFT code, with a search for lower electronic states, 2 runs (110 to 131 atoms): 227 to 398 s each on 16 vCPUs (AMD EPYC, Intel Xeon).", "optB88-vdW single point on a slab in our DFT code, with a search for lower electronic states (110 atoms): 69 s on 16 vCPUs (AMD EPYC).", "RPBE single point on a slab in our DFT code, with a search for lower electronic states (110 atoms): 75 s on 16 vCPUs (AMD EPYC).", "rev-vdW-DF2 single point on a slab in our DFT code, with a search for lower electronic states (131 atoms): 365 s on 32 vCPUs (AMD EPYC).", "optB88-vdW single point on a slab in our DFT code, with a search for lower electronic states (131 atoms): 288 s on 32 vCPUs (AMD EPYC).", "RPBE single point on a slab in our DFT code, with a search for lower electronic states (131 atoms): 472 s on 32 vCPUs (Intel Xeon).", "rev-vdW-DF2 force constants of an adsorbate by finite differences in our DFT code, 4 runs (131 atoms): 1,327 to 2,229 s each on 16 vCPUs (AMD EPYC, Intel Xeon)."]}